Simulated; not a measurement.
{"formula": "Sr2GaAsN", "space_group": "P2_1/m", "property": "relaxed structure and formation energy", "method": {"name": "r²SCAN", "program": "dft", "known_error": "On compounds other than oxides and halides in our tests, it missed measured formation enthalpies by 0.06 eV per atom and volumes by 1.6% on average. Its competing phases and elements may have used any of our builds. Put on one zero, their energies agreed within 0.13 meV per atom in nine of ten, but about one magnetic run in fifty ended in another state."}, "notes": ["A learned potential took the relaxation's first steps, and DFT finished it. No distortion of lower symmetry was looked for, except any that an order of spins or orbitals brings, so the crystal may be unstable against one.", "The hull is built from a list of measured and predicted phases of these elements, in the same method. Most of those were relaxed by a learned potential and then loosely by DFT, which in a few left the potential's cell as it was.", "The states at the Fermi level are averaged over about 0.1 eV.", "A label such as Sr1 counts that element's sites, in the structure's order.", "Our list of phases has no other structure of this formula, so none was compared."], "caution": "Some of these results are doubtful; see the notes after them.", "structure": {"cell": {"a": 6.764, "b": 3.964, "c": 9.1, "beta": 108.02}, "sites": [["Sr", "2e", 0.2011, 0.25, 0.4649], ["Sr", "2e", 0.2013, 0.25, 0.8715], ["Ga", "2e", 0.5272, 0.25, 0.2849], ["As", "2e", 0.6915, 0.25, 0.8263], ["N", "2e", 0.8194, 0.25, 0.3269]], "relaxed_in": "r²SCAN", "before_relaxation": {"source": "a calculated one from the Alexandria database", "space_group": "P2_1/m", "cell": {"a": 6.821, "b": 4.002, "c": 9.132, "beta": 107.68}, "sites": [["Sr", "2e", 0.1986, 0.25, 0.4638], ["Sr", "2e", 0.202, 0.25, 0.8721], ["Ga", "2e", 0.5269, 0.25, 0.2868], ["As", "2e", 0.6953, 0.25, 0.8259], ["N", "2e", 0.8187, 0.25, 0.3278]]}}, "values": {"formation_energy_eV_per_atom": -0.913, "energy_above_hull_meV_per_atom": 115, "cohesive_energy_eV_per_atom": 3.73, "band_gap_eV": 0.0, "states_at_fermi_level_per_eV_per_atom": 0.25, "unenhanced_sommerfeld_coefficient_mJ_per_K2_per_mol_of_atoms": 0.59, "density_g_per_cm3": 4.78, "volume_Å3_per_atom": 23.21, "magnetic_order": "ferromagnetic", "kind_of_order_is_decided_in_this_method": false, "net_moment_μB_per_formula_unit": 0.39, "dimensions_of_bonding": 3, "is_polar": false, "nearest_neighbours_Å": {"Ga–N": 1.89, "Ga–As": 2.49, "Sr–N": 2.5}, "neighbours": {"Sr1": "3 N (1 at 2.50 and 2 at 2.77 Å), 3 Ga (1 at 3.13 and 2 at 3.15 Å) and 2 As at 3.56 Å [1 more As at 3.88 Å]", "Sr2": "2 N at 2.66 Å (97° apart), 4 As (2 at 3.28, 1 at 3.34 and 1 at 3.47 Å) and 2 Ga at 3.31 Å [SrN₂As₄ octahedron, angles 74 to 97°]", "Ga": "1 N at 1.89 Å and 2 As at 2.49 Å [GaNAs₂, with angles of 105 and 122°]", "As": "2 Ga at 2.49 Å (105° apart) and 6 Sr at 3.28 to 3.56 Å", "N": "1 Ga at 1.89 Å and 5 Sr (1 at 2.50, 2 at 2.66 and 2 at 2.77 Å)"}, "shortest_distances_of_other_pairs_Å": {"Sr–Sr": 3.58, "Ga–Ga": 3.96}, "lowest_mixture_of_other_formulas": [{"formula": "Sr3As2", "space_group": "Pnma", "share_of_atoms": 0.5, "formation_energy_eV_per_atom": -1.347, "structure_is_by_analogy": true}, {"formula": "Sr3Ga3N5", "space_group": "P-1", "share_of_atoms": 0.275, "formation_energy_eV_per_atom": -0.768, "structure_is_from": "the Materials Project"}, {"formula": "GaN", "space_group": "P6_3mc", "share_of_atoms": 0.15, "formation_energy_eV_per_atom": -0.653, "structure_is_from": "the Materials Project"}, {"formula": "SrGa2", "space_group": "P6/mmm", "share_of_atoms": 0.075, "formation_energy_eV_per_atom": -0.602, "structure_is_from": "the Materials Project"}], "energy_above_that_mixture_meV_per_atom": 115}, "notes_on_the_results": {"notes": ["Through its 2 As and 3 N, Sr1 shares edges with 8 Sr and 1 Ga, and corners with 6 Sr (Sr–N/As–Sr 121 to 174°) and 5 Ga. Through its 4 As and 2 N, Sr2 shares edges with 10 Sr and 3 Ga, and corners with 8 Sr (Sr–N/As–Sr 121 to 174°) and 4 Ga. Through its 2 As and 1 N, Ga shares edges with 4 Sr, and corners with 9 Sr and 2 Ga (Ga–As–Ga 105°).", "The formation energy is relative to fcc Sr (ferromagnetic in r²SCAN, unlike the real metal; the moments lower that metal by about 8 meV per Sr atom), α-Ga, black As (not its usual form) and N₂ molecules.", "The magnetic order is undecided, since no order with opposed spins was tried. DFT often gives a metal weak moments that the real one lacks, so this one's may not be real.", "Its electrons could fill whole bands, but these overlap the next by at least 1.35 eV."]}, "run_times": {"relaxation_and_ground_state": ["The learned potential PET-MAD, first guess at the structure, which DFT may not use (10 atoms): 15 s on 4 vCPUs (Intel Xeon).", "r²SCAN single point, 2 runs (10 atoms): 17 s (144 k-points, light settings) and 23 s (48 k-points, spin-polarised) on 4 vCPUs (Intel Xeon).", "r²SCAN single point, 4 runs (10 atoms): from 7 s (144 k-points, spin-polarised, light settings) to 14 s (384 k-points, spin-polarised) on 16 vCPUs (AMD EPYC), summing to 37 s.", "r²SCAN relaxation (10 atoms, 168 k-points, spin-polarised, 7 steps): 27 s on 16 vCPUs (AMD EPYC).", "r²SCAN single point with band energies (10 atoms, 384 k-points, bands at 276 k-points, spin-polarised): 29 s on 16 vCPUs (AMD EPYC).", "Together these used 28 vCPU-minutes."]}}